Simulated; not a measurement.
{"formula": "CoScTe", "space_group": "F-43m", "property": "spin–orbit splittings at the band edges", "method": {"name": "r²SCAN with spin–orbit coupling", "program": "dft", "known_error": "In our tests on 11 semiconductors with no atom heavier than tellurium, r²SCAN's split-off energies were typically 5% under the measured ones (in Carrier and Wei, arXiv:cond-mat/0403409), while its gaps are usually too narrow, and its spin splittings have had only one test against measurement (Sakano et al., arXiv:1205.3005)."}, "notes": ["The bands, and so the gap, were made self-consistent with spin–orbit coupling, with no atom moved.", "Coordinates of k are in the reciprocal axes of the conventional cell.", "The remaining notes are on the crystal's structure and ground state.", "r²SCAN puts the magnetic metals Cr, Fe and Co too low in energy beside many of their compounds, so this crystal's energy above the hull may be too high."], "caution": "The crystal's structure or ground state is in some doubt; see the notes after the results.", "values": {"r²SCAN_gap_without_the_coupling_eV": 1.05, "r²SCAN_gap_with_the_coupling_eV": 1.02, "valence_top_at": "Γ", "conduction_bottom_at": "near k = (0.56, 0, 0)", "valence_split_off_energy_eV": 0.09, "valence_spin_splitting_meV": 0, "conduction_spin_splitting_meV": 0}, "structure": {"cell": {"a": 6.019}, "sites": [["Co", "4a", 0, 0, 0], ["Sc", "4c", 0.25, 0.25, 0.25], ["Te", "4d", 0.75, 0.75, 0.75]], "relaxed_in": "r²SCAN", "starting_structure": "a calculated one from the Materials Project"}, "ground_state": {"method": "r²SCAN", "program": "dft", "energy_above_hull_meV_per_atom": 148, "magnetic_order": "none"}, "notes_on_the_results": {"notes": ["Without the coupling, the valence edge at Γ is a threefold level. With it, the edge there is fourfold, counting spins, and a twofold level lies 90 meV lower, which is the split-off energy.", "Without the coupling, the conduction edge isn't a threefold level that lies clear of the other bands, so it gets no split-off energy.", "Spins at the valence edge: the band's two branches lie within 1 meV of each other. At Γ the level is fourfold, or nearly, so no one linear coefficient describes it.", "Spins at the conduction edge: the band's two branches lie within 1 meV of each other. The edge is a valley away from the k-points at which time reversal makes them meet, so it has no linear coefficient. Of such points the band comes nearest to the edge at X, 31 meV higher, near which its branches part by 2αk, with α of 0.10 eV Å across [1 0 0] and next to nothing along it.", "The remaining notes are on the crystal's structure and ground state.", "Without spin–orbit coupling, a narrow gap in r²SCAN of a compound of Sb, Te, Hg or Tl can be too wide as well as too narrow."]}, "run_times": {"this_property": ["r²SCAN+SOC single point with band energies (3 atoms, 6×6×6 k-mesh, with a search for the band edges over many further k-points): 12 s on 4 vCPUs (AMD EPYC)."]}}